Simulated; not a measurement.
{"kind": "the pinning of a ferroelectric domain wall by a point defect", "material": "AlN", "phase": "wurtzite (P6₃mc), whose non-polar parent has flat hexagonal layers. That phase is assumed, and needn't be the stable one, nor switch in practice", "condition": "on its own relaxed lattice", "wall": "180° wall on (11-20), the armchair inversion boundary", "defect": "B in place of Al paired with O in place of N, with a charge of +1", "site": "at (0.333, 0.667, 0) and (−0.333, 0.333, 0) of the non-polar parent's cell", "method": "Plane-wave PAW DFT at 0 K, with no applied field and no zero-point energy, in our DFT code, whose builds are named with the runs below. The main method is r²SCAN+rVV10, on whose forces the structures were relaxed. The periodic cell has 240 sites and two walls, and is 23 Å long. Its vectors are held at the clean cell's, midway through a step. The defect repeats every 9.9 Å along the wall, one to 107 Å², and every energy is for that area. A uniform background balances its charge, with no correction. Its images make a charged sheet, whose field can attract a wall that is more polarisable than a domain. One wall was put at 6 places, 1.6 Å apart. At each, the defect began on its own site, wherever the switching had carried that, and its diffusion wasn't searched. Deep in a domain the defect lies 7.8 Å or more from either wall. Each time DFT relaxed it, the learned potential PET-MAD then relaxed 11 shaken copies, and DFT tried the lowest other forms that it found, and those from the wall's other places, if any. A wall's stated distance leaves out any slide or lean of under a fifth of a step. At its lowest place, the host's moves and any empty site count from a clean cell whose wall lies only about there, which can shift them by 0.1 Å or more. A climbing elastic band joins each place to the next. It began on the clean wall's path, and on another too where PET-MAD found a lower one from other orders of the moving rows. The wall was held flat, so that all the rows of atoms in one plane reverse together, and PET-MAD proposed the band's steps. A wall that moves row by row meets lower barriers. The values in r²SCAN, PBEsol, LDA and HSE06 are single points on the main method's structures, stretched to each one's own lattice, which tend to agree better than separate relaxations would. Our DFT code's energies are on a shifted 2×2×1 k-mesh, at a cutoff of 540 eV (510 in HSE06). Its search for lower electronic states was on for each of those points, which were closed shells, without spin.", "numerical_checks": "For 55 cases in AlN, GaN and ZnO, a cell of 1.5 or 2 times the area, with longer columns, changed 54 bindings by 0.012 eV on average (7% of their mean size, and 0.15 eV at most, though some under 0.04 eV rose by half or more), and one by 0.22 eV, or 46% (GaN's N vacancy with a charge of +3, which took another form in the wider cell). But the barrier through the defect, less the clean wall's, fell in 46 of the 47 that have one, on average by about 100% of its mean size, and in nine enough to change its sign. For three defects in PbTiO₃, at 2.25 times the area, those two changes were 27% and 87%. For six at HfO₂'s Pbca wall, at twice the area, they were 7% and 104%, and for a charged vacancy the second changed sign. At another of HfO₂'s (010) walls three bindings fell by 8 to 38%, most for a charged vacancy that had held the wall partway through a step. So barriers, and such bindings, hold only for the cell that is named. Other walls of fluorites, and the niobates, hadn't been compared so. In 16 cases VASP's bindings on the same structures differed by 4% on average. Three times as many shaken copies changed none of 15 defects in AlN, HfO₂ and PbTiO₃ by over 1 meV, but shakes can miss a lower form altogether. Only fluorites can have had such starts, and the method says if they did. ", "series": ["The 180° wall on (11-20), the armchair inversion boundary, in AlN, on its own relaxed lattice, with a defect at (0.333, 0.667, 0) and (−0.333, 0.333, 0) of the non-polar parent's cell, in a supercell of 240 sites, changing the defect"], "lab_check": "No measured barrier or binding energy was found, nor any directly measured wall energy, so those are unchecked. The main method met five of six marks on walls' structure and gap, which were set beforehand. At GaN's (10-10) wall one domain's Ga layers lie 7.5 pm along c from the other's N layers, against a measured 8 ± 1 (7% less), and the wall expands by 4.7 pm, against 0 ± 4, which is the miss (1.7% of the planes' spacing; Labat et al., doi:10.1021/acsnano.5b03857). That plane is lower than (11-20), as is seen. The gap there is unchanged within 0.4%, where luminescence suggests a fall of 0.55% (arXiv:1607.04036). That met its mark only barely, so small changes of a gap shouldn't be trusted. In GaN with 31% Sc, the steps between facing columns are 2% larger for the metals, and 15% smaller for N, than those imaged in a film that its authors modelled at that share (arXiv:2312.08645).", "frame": "The wall lies in the xy plane, with the domain A above it and B below, and a step moves it upwards, so that B grows. From the non-polar parent, A's cations are shifted against its anions towards +x, and B's towards −x, and at a 90° wall both towards +z as well. A row is a line of atoms along x.", "meanings": "The binding energy is how far the lowest of the wall's places lies below the defect deep in the domain that it prefers. It's about zero or negative for a defect that repels the wall. The highest climb is the largest rise from any place to a later one as the wall passes, where steps beyond those calculated are taken to have the clean barrier.", "binding_energy_eV": {"r²SCAN+rVV10": 0.451, "r²SCAN": 0.458, "PBEsol": 0.435, "LDA": 0.437, "HSE06": 0.469}, "energy_deep_in_B_less_that_deep_in_A_eV": {"r²SCAN+rVV10": 0.0, "r²SCAN": 0.0, "PBEsol": 0.0, "LDA": 0.0, "HSE06": 0.0}, "clean_wall's_barrier_eV": {"r²SCAN+rVV10": 2.042, "r²SCAN": 2.048, "PBEsol": 1.873, "LDA": 1.946, "HSE06": 2.017}, "highest_climb_to_pass_the_defect_upwards_and_downwards_eV": {"r²SCAN+rVV10": [2.854, 2.633], "r²SCAN": [2.829, 2.613], "PBEsol": [2.772, 2.546], "LDA": [2.9, 2.664], "HSE06": [2.904, 2.676]}, "agreement": "The methods agree on the sign of the defect's binding energy to the wall, and span 7% of the largest value. The methods agree on the sign of the highest climb to pass the defect, in the harder direction, less the clean wall's barrier, and span 18% of the largest value.", "as_the_wall_passes": {"states": ["defect deep in A", "wall 3.1 Å below the pair's middle", "top of band 1", "wall 1.6 Å below the pair's middle", "top of band 2", "wall 0.0 Å below the pair's middle", "top of band 3", "wall 1.6 Å above the pair's middle", "top of band 4", "wall 3.1 Å above the pair's middle", "top of band 5", "wall 4.7 Å above the pair's middle", "defect deep in B"], "energies_eV": {"r²SCAN+rVV10": [0.0, -0.035, 2.034, -0.031, 1.861, -0.451, 2.403, -0.23, 1.734, -0.135, 1.95, 0.03, 0.0], "r²SCAN": [0.0, -0.036, 2.042, -0.03, 1.868, -0.458, 2.371, -0.241, 1.739, -0.133, 1.958, 0.031, 0.0], "PBEsol": [0.0, -0.033, 1.858, -0.04, 1.684, -0.435, 2.337, -0.209, 1.576, -0.128, 1.783, 0.026, 0.0], "LDA": [0.0, -0.032, 1.931, -0.038, 1.756, -0.438, 2.463, -0.201, 1.645, -0.13, 1.854, 0.026, 0.0], "HSE06": [0.0, -0.036, 2.007, -0.038, 1.831, -0.469, 2.435, -0.241, 1.705, -0.134, 1.927, 0.03, 0.0]}}, "in_r²SCAN+rVV10": {"clean_wall_energy_mJ_per_m2": 299, "single_domain": {"lattice_Å": {"a": 3.104, "c": 4.973}, "change_of_polarisation_as_the_wall_passes_by_Berry_phases_µC_per_cm2": 269.7}, "deep_in_A": {"B in place of Al": {"distances_to_the_nearest_counter_ions_Å": [1.53, 1.53, 1.53, 2.66, 3.22], "Bader_charge": 2.26}, "O in place of N": {"distances_to_the_nearest_counter_ions_Å": [1.83, 1.83, 1.84, 2.66, 3.1], "Bader_charge": -1.75}, "from_the_first_part_to_the_second_Å": [-0.88, -1.27, -2.17], "furthest_move_of_a_host_atom": "N, by 0.26 Å"}, "deep_in_B": {"B in place of Al": {"distances_to_the_nearest_counter_ions_Å": [1.53, 1.53, 1.53, 2.66, 3.22], "Bader_charge": 2.26}, "O in place of N": {"distances_to_the_nearest_counter_ions_Å": [1.83, 1.83, 1.84, 2.66, 3.1], "Bader_charge": -1.75}, "from_the_first_part_to_the_second_Å": [0.88, -1.27, -2.17], "furthest_move_of_a_host_atom": "N, by 0.26 Å"}, "at_the_lowest_of_the_wall's_places": {"B in place of Al": {"distances_to_the_nearest_counter_ions_Å": [1.51, 1.52, 1.53, 2.62, 3.19], "Bader_charge": 2.27}, "O in place of N": {"distances_to_the_nearest_counter_ions_Å": [1.8, 1.82, 1.82, 2.62, 3.11], "Bader_charge": -1.75}, "from_the_first_part_to_the_second_Å": [-0.24, -1.29, -2.27], "furthest_move_of_a_host_atom": "N, by 0.30 Å"}}, "from_the_last_filled_level_to_the_first_empty_one_on_the_k-mesh_deep_in_A_deep_in_B_and_at_the_lowest_place_eV": {"about": "The charged sheet bends the bands across this cell, which can narrow these by 1 eV or more, and in a squat cell its images can widen them. So they're neither the crystal's gap nor a lone defect's level.", "r²SCAN+rVV10": [4.73, 4.73, 4.75], "HSE06": [5.52, 5.51, 5.54], "with_the_walls_and_no_defect": {"r²SCAN+rVV10": 5.43, "HSE06": 6.19}}, "structure_in_r²SCAN+rVV10": {"about": "The atoms within 3.9 Å of the first-named part of the defect at the lowest of the wall's places, in Å from it.", "atoms": ["B 0.000 0.000 0.000", "N -0.643 1.316 -0.351", "N -0.645 -0.982 0.961", "N 1.470 -0.204 -0.358", "O -0.242 -1.289 -2.272", "Al -0.127 -0.203 2.686", "Al -0.132 2.448 1.146", "Al 2.274 1.535 -0.414", "Al 1.559 -1.157 -2.027", "Al 2.311 -1.144 1.123", "Al -2.605 1.459 -0.397", "Al -2.595 -1.108 1.061", "Al -0.118 -2.881 1.053", "N -0.735 1.565 2.677", "N 1.758 -0.233 2.665", "N 1.745 2.453 1.120", "Al -0.764 2.375 -2.030", "N -3.240 -0.256 -0.443", "N 1.753 -2.922 1.104", "Al -0.839 -2.978 -2.110", "Al -0.855 -0.278 -3.651", "N 2.205 2.432 -2.052", "N -0.237 1.482 -3.576", "Al 2.360 1.557 2.674"]}, "run_times": ["r²SCAN+rVV10 relaxation of the unit cell in our DFT code, with starts or steps proposed by the learned potential PET-MAD, and its Berry phases (4 atoms): 26 s on 8 vCPUs (AMD EPYC).", "r²SCAN+rVV10 relaxations and elastic bands of a clean wall in our DFT code, with starts or steps proposed by the learned potential PET-MAD (60 atoms): 322 s on 8 vCPUs (AMD EPYC).", "r²SCAN+rVV10 single points in our DFT code, with a search for lower electronic states (60 atoms): 61 s on 8 vCPUs (AMD EPYC).", "r²SCAN+rVV10 relaxations and elastic bands of the clean wall in the defect's cell, in our DFT code, with starts or steps proposed by the learned potential PET-MAD (240 atoms): 3,493 s on 16 vCPUs (AMD EPYC).", "r²SCAN+rVV10 relaxations of the defect with the wall at one place, in our DFT code, with starts or steps proposed by the learned potential PET-MAD, 8 runs (240 atoms): 157 to 443 s each on 16 vCPUs (AMD EPYC, Intel Xeon).", "r²SCAN+rVV10 relaxations in our DFT code, where the defect's forms at the wall's places differed, from each other's: 9 s on 16 vCPUs (AMD EPYC).", "r²SCAN+rVV10 elastic bands of one step of the wall, in our DFT code, with starts or steps proposed by the learned potential PET-MAD, 5 runs (240 atoms): 1,205 to 3,318 s each on 16 vCPUs (AMD EPYC, Intel Xeon).", "r²SCAN+rVV10 single points in our DFT code, with a search for lower electronic states, 2 runs (240 atoms): 378 to 886 s each on 16 vCPUs (AMD EPYC, Intel Xeon).", "r²SCAN relaxation of the unit cell in our DFT code, with starts or steps proposed by the learned potential PET-MAD, and its Berry phases (4 atoms): 22 s on 8 vCPUs (AMD EPYC).", "r²SCAN single points in our DFT code, with a search for lower electronic states, 2 runs (240 atoms): 807 to 1,594 s each on 16 vCPUs (Intel Xeon).", "PBEsol relaxation of the unit cell in our DFT code, with starts or steps proposed by the learned potential PET-MAD, and its Berry phases (4 atoms): 20 s on 8 vCPUs (AMD EPYC).", "PBEsol single points in our DFT code, with a search for lower electronic states, 2 runs (240 atoms): 165 to 435 s each on 16 vCPUs (AMD EPYC, Intel Xeon).", "LDA relaxation of the unit cell in our DFT code, with starts or steps proposed by the learned potential PET-MAD, and its Berry phases (4 atoms): 17 s on 8 vCPUs (AMD EPYC).", "LDA single points in our DFT code, with a search for lower electronic states, 2 runs (240 atoms): 189 to 605 s each on 16 vCPUs (AMD EPYC, Intel Xeon).", "HSE06 relaxation of the unit cell in our DFT code, with starts or steps proposed by the learned potential PET-MAD (4 atoms): 19 s on 8 vCPUs (AMD EPYC).", "HSE06 single points in our DFT code, with a search for lower electronic states (240 atoms): 85 s on one H200.", "HSE06 single points in our DFT code, with a search for lower electronic states (240 atoms): 171 s on one H100."]}